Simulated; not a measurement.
{"what": "The least recoil energy that knocks SiCl off a surface, as in sputtering and in the ion step of plasma atomic layer etching", "surface": "Si(100)-(2×1), with one Cl on each dimer atom", "kick": "It's given to the group SiCl, led by its Si, 50° from the outward normal, towards one azimuth that was drawn at random from those with no atom straight ahead. All its atoms get the same velocity, whereas a real collision usually hits one. Of a recoil of the Si alone, only 44% would be the motion of the group as a whole, so its threshold could be quite different.", "series": "Other records change the material, its ending, the modifier, its coverage, the kicked atoms or the angle.", "method": "Born–Oppenheimer molecular dynamics in plane-wave PAW DFT, with r²SCAN in VASP, a cutoff of 400 eV and no dipole correction. It has a shifted 2×2 mesh, Gaussian smearing of 0.08 eV, whose free energy it follows, and the PAW files Cl, H and Si.", "search": "The kicked atoms are given one common velocity, and the rest start still, at 0 K. Velocity Verlet moves them on VASP's forces, with no thermostat and a time step that keeps each move under about 0.1 Å. As bonds stretch, the electrons are solved again from spin-polarised starts, and a lower state is taken. A trial near the threshold then goes back to about where that state became the lower. The energy that it still gains is added to the outward motion of the kicked atoms and their ligands. A trial ends once the leading atom has turned back, or has come clear, with whatever it carries, by 2.5 Å more than the covalent radii's sum and at least 4 Å, or by 0.8 Å less once it's over the whole slab and pulled by under 0.2 eV/Å. One that does neither in 1.6 ps or 700 steps, or that nears the slab's next image, counts as not leaving. One that is clear counts as leaving if it has energy to spare. That is its kinetic energy along the normal, less the binding that remains and the numerical drift of the total energy, of which a hot molecule, or one with atoms that weren't kicked, is charged only its rise's share. The binding comes from the slab and the fragment calculated apart, each neutral and as it stands. Kicks are tried until one that takes it off and one that doesn't lie within 6%. That assumes that a stronger kick never does less, which can fail where the atom runs into others or can take them with it. Where that seemed likely, a weaker kick was tried too.", "limits": "This is one site and one direction, and counts only the first flight. What leaves is taken to be neutral, and the electrons stay in their lowest state that was found. Their total spin is free to change, which a real flight may be too quick for, and would then cost more. There are no vibrations, which would spread the threshold, and no spin–orbit coupling, which would lower it for a heavy open-shell atom. It isn't the ion energy at which sputtering begins, since an ion passes on only part of its energy, and that has to be turned outwards.", "check_against_measurements": "Three thresholds in r²SCAN were checked against electron-beam damage. A threshold's largest part is the energy to free an atom, which was checked by 24 elements' cohesive energies, without zero-point or spin–orbit terms. In r²SCAN those are a mean of 0.36 eV (6%) off, and the differences between elements 0.51 eV (25%), of which 94% have the right sign. The three thresholds meet the marks that were set beforehand, but those differences miss theirs, of 20%, so a comparison between elemental solids is rough. Si's own cohesive energy is 4.67 eV, 0.2% over its sublimation enthalpy at 298 K (CODATA, 1989). Its bonds to other elements weren't checked.", "slab": "Cl₈H₁₆Si₅₆, over 118 Å². The slab was cut from the bulk crystal, with 7 atomic layers and an H-capped back. The lowest 2 layers and their H are held. Its lattice is r²SCAN+rVV10's, from our DFT code. Its free atoms were relaxed in r²SCAN in VASP, to a largest force of 0.03 eV/Å.", "threshold_in_r²SCAN": {"eV": 8.4, "between_eV": [8.22, 8.587], "found": "as the middle of those two kicks, to within 2.2%", "the_Si_leaves_just_above_it_as": "SiCl₂"}, "the_kicked_atoms": {"about": "In r²SCAN, before the kick. Bonds are judged by distance, up to 1.25 times the covalent radii's sum, but none is counted between a compound's cations, and only one for an H on a non-metal. Bader's charges scatter by about 0.1 e between like atoms, and divide a bond between the host's own atoms unreliably.", "kicked_mass_Da": 63.5, "depth_of_the_Si_under_the_highest_atom_Å": 1.94, "bonds_to_the_rest_Å": {"Si–Si": [2.35, 2.36, 2.42]}, "bonds_within_the_group_Å": {"Si–Cl": [2.06]}, "in_the_way": "Going straight, a kicked Si would pass 1.67 Å from Cl 77. They're 4.96 Å apart at rest, and their covalent radii sum to 2.13. That atom is carried off too.", "Bader_charges_e": {"the_kicked_Si": 0.67, "the_whole_group": -0.06, "mean_of_the_atoms_that_hold_it": {"Si": 0.28}}, "the_slab's_gap_on_these_k_points_eV": 1.54}, "frozen_removal_energy": {"about": "The energy to take the kicked atoms far away with every atom frozen, theirs and the slab's, as single points on the r²SCAN structure. The slab and the free atoms are each neutral, and each the lowest that a few starting spins led to. The other methods start from r²SCAN's electronic states, and only rVV10 has long-range dispersion. Nothing relaxes, so it's more than a desorption energy.", "eV": {"r²SCAN": 6.23, "r²SCAN+rVV10": 6.5, "PBEsol": 6.16, "RPBE": 5.38, "HSE06": 6.27}, "the_methods": "agree that it costs energy", "spread_eV": 1.12, "spread_%_of_r²SCAN's": 18.0, "moments_in_r²SCAN_μB": {"free SiCl": 1, "the slab that is left": 1.0}}, "trials_in_r²SCAN": [{"kick_eV": 7.211, "outcome": "the Si turned back", "after_fs": 113, "steps_calculated": 38, "highest_rise_of_the_group's_centre_Å": 1.21, "drift_of_the_total_energy_%_of_the_kick": 0.6}, {"kick_eV": 7.869, "outcome": "the Si turned back", "after_fs": 193, "steps_calculated": 59, "highest_rise_of_the_group's_centre_Å": 1.47, "gained_by_changes_of_spin_state_eV": 0.02, "drift_of_the_total_energy_%_of_the_kick": 0.8}, {"kick_eV": 8.22, "outcome": "the Si turned back", "after_fs": 824, "steps_calculated": 220, "highest_rise_of_the_group's_centre_Å": 3.21, "gained_by_changes_of_spin_state_eV": 0.01, "drift_of_the_total_energy_%_of_the_kick": 2.8}, {"kick_eV": 8.587, "outcome": "SiCl₂ leaves", "after_fs": 593, "steps_calculated": 165, "highest_rise_of_the_group's_centre_Å": 3.52, "kinetic_energy_along_the_normal_eV": 0.13, "binding_that_remains_eV": 0.1, "spare_eV": 0.01, "gained_by_changes_of_spin_state_eV": 0.01, "drift_of_the_total_energy_%_of_the_kick": 1.5}, {"kick_eV": 9.059, "outcome": "SiCl₂ leaves", "after_fs": 336, "steps_calculated": 103, "highest_rise_of_the_group's_centre_Å": 3.71, "kinetic_energy_along_the_normal_eV": 0.35, "binding_that_remains_eV": 0.14, "spare_eV": 0.18, "gained_by_changes_of_spin_state_eV": 0.01, "drift_of_the_total_energy_%_of_the_kick": 1.0}, {"kick_eV": 11.38, "outcome": "SiCl₂ leaves", "after_fs": 241, "steps_calculated": 100, "highest_rise_of_the_group's_centre_Å": 4.83, "kinetic_energy_along_the_normal_eV": 1.41, "binding_that_remains_eV": 0.04, "spare_eV": 1.34, "gained_by_changes_of_spin_state_eV": 0.04, "drift_of_the_total_energy_%_of_the_kick": 0.6}, {"kick_eV": 14.04, "outcome": "SiCl₂ leaves", "after_fs": 213, "steps_calculated": 110, "highest_rise_of_the_group's_centre_Å": 5.53, "kinetic_energy_along_the_normal_eV": 2.0, "binding_that_remains_eV": 0.08, "spare_eV": 1.88, "gained_by_changes_of_spin_state_eV": 0.04, "drift_of_the_total_energy_%_of_the_kick": 0.5}], "the_slowest_flight_that_left": {"about": "In r²SCAN, after the kick of 8.587 eV. The rise, the kinetic energy and the pull are along the normal, for the centre of mass of the kicked atoms with any ligands that hung on them, less any that have broken away. Their moment is that within the PAW spheres, which hold only part of it.", "columns": ["fs", "rise_Å", "kinetic_energy_eV", "the_cell's_potential_energy_eV", "pull_back_eV_per_Å", "moment_μB"], "rows": [[17.38, 0.54, 2.55, 1.97, 3.24, 0.0], [38.41, 1.01, 0.98, 4.87, 2.8, 0.0], [80.35, 1.52, 0.27, 6.42, 0.58, 0.0], [148.12, 2.01, 0.07, 6.72, 0.44, 0.0], [271.34, 2.52, 0.23, 6.49, -0.29, 0.14], [501.87, 3.01, 0.1, 7.29, 1.22, 0.01], [589.18, 3.51, 0.06, 6.83, 0.75, 0.0]], "hardest_pull_eV_per_Å": 3.5, "at_a_rise_of_Å": 0.74, "as_SiCl₂_comes_clear": {"angle_from_the_normal_deg": 40, "kinetic_energy_of_its_sideways_motion_eV": 0.09, "kinetic_energy_of_its_rotation_and_vibration_eV": 0.36, "kinetic_energy_of_the_slab_eV": 1.39, "largest_move_of_an_atom_of_the_slab_Å": 1.94}}, "tests_of_the_method": {"The frozen removal energy in r²SCAN on a Γ-centred 3×3 mesh": {"eV": 6.23, "difference_eV": 0.0, "difference_%": 0.0}, "The frozen removal energy in r²SCAN with harder or semicore PAW files at 600 eV": {"eV": 6.23, "difference_eV": 0.0, "difference_%": 0.0}, "The whole search in PBEsol, on the slab relaxed in it at the same lattice": {"eV": 7.95, "difference_eV": -0.45, "difference_%": -5.4, "between_eV": [7.739, 8.165]}, "The whole search in RPBE, on the slab relaxed in it at the same lattice": {"eV": 7.26, "difference_eV": -1.14, "difference_%": -13.6, "between_eV": [7.065, 7.454]}}, "structure": {"about": "In Å, with atoms counted from 0.", "cell": [[10.872, 0.0, 0.0], [0.0, 10.872, 0.0], [0.0, 0.0, 24.9]], "symbols": ["Si", "Si", "Si", "Si", "Si", "Si", "Si", "Si", "Si", "Si", "Si", "Si", "Si", "Si", "Si", "Si", "Si", "Si", "Si", "Si", "Si", "Si", "Si", "Si", "Si", "Si", "Si", "Si", "Si", "Si", "Si", "Si", "Si", "Si", "Si", "Si", "Si", "Si", "Si", "Si", "Si", "Si", "Si", "Si", "Si", "Si", "Si", "Si", "Si", "Si", "Si", "Si", "Si", "Si", "Si", "Si", "H", "H", "H", "H", "H", "H", "H", "H", "H", "H", "H", "H", "H", "H", "H", "H", "Cl", "Cl", "Cl", "Cl", "Cl", "Cl", "Cl", "Cl"], "positions": [[5.436, 5.436, 2.927], [8.154, 8.154, 2.927], [5.436, 0.0, 2.927], [8.154, 2.718, 2.927], [0.0, 5.436, 2.927], [2.718, 8.154, 2.927], [0.0, 0.0, 2.927], [2.718, 2.718, 2.927], [9.513, 6.795, 4.286], [1.359, 9.513, 4.286], [9.513, 1.359, 4.286], [1.359, 4.077, 4.286], [4.077, 6.795, 4.286], [6.795, 9.513, 4.286], [4.077, 1.359, 4.286], [6.795, 4.077, 4.286], [8.175, 5.414, 5.643], [0.022, 8.132, 5.643], [8.132, 0.022, 5.643], [10.85, 2.74, 5.643], [2.696, 5.458, 5.643], [5.414, 8.175, 5.643], [2.74, 10.85, 5.643], [5.458, 2.696, 5.643], [1.359, 6.794, 7.078], [4.077, 9.513, 7.078], [1.359, 1.359, 6.923], [4.077, 4.077, 6.922], [6.794, 6.795, 6.923], [9.512, 9.513, 6.923], [6.795, 1.359, 7.078], [9.513, 4.077, 7.078], [0.0, 5.436, 8.475], [2.718, 8.153, 8.475], [0.0, 0.0, 8.245], [2.718, 2.718, 8.245], [5.436, 5.436, 8.244], [8.154, 8.154, 8.244], [5.436, 0.0, 8.475], [8.153, 2.718, 8.474], [4.143, 6.729, 9.726], [6.861, 9.447, 9.726], [4.011, 1.424, 9.725], [6.729, 4.142, 9.725], [9.447, 6.86, 9.725], [1.293, 9.578, 9.725], [9.579, 1.294, 9.726], [1.425, 4.011, 9.726], [3.222, 4.932, 10.939], [5.94, 7.65, 10.94], [2.215, 0.503, 10.938], [4.933, 3.221, 10.939], [7.651, 5.939, 10.938], [10.368, 8.657, 10.938], [8.658, 10.368, 10.939], [0.504, 2.214, 10.939], [4.63, 4.63, 2.004], [6.241, 6.241, 2.004], [7.348, 7.348, 2.004], [8.959, 8.959, 2.004], [4.632, 10.068, 2.0], [6.24, 0.804, 2.0], [7.35, 1.914, 2.0], [8.958, 3.522, 2.0], [0.804, 6.24, 2.0], [10.068, 4.632, 2.0], [3.522, 8.958, 2.0], [1.914, 7.35, 2.0], [0.805, 0.805, 2.004], [10.066, 10.066, 2.004], [1.913, 1.913, 2.004], [3.523, 3.523, 2.004], [2.724, 5.429, 12.874], [5.442, 8.145, 12.875], [2.713, 0.004, 12.873], [5.432, 2.723, 12.873], [8.149, 5.441, 12.872], [10.866, 8.158, 12.872], [8.159, 10.867, 12.873], [0.009, 2.711, 12.874]], "held_atoms": [0, 1, 2, 3, 4, 5, 6, 7, 8, 9, 10, 11, 12, 13, 14, 15, 56, 57, 58, 59, 60, 61, 62, 63, 64, 65, 66, 67, 68, 69, 70, 71], "kicked_atoms": [48, 72], "direction_of_the_kick": [-0.639, 0.422, 0.643], "moves_of_over_0.2_Å_by_the_end_of_the_trial_at_8.587_eV": {"Si 40": [-0.27, -0.15, -0.02], "Si 41": [-0.16, -0.11, 0.22], "Si 43": [0.02, -0.01, -0.23], "Si 46": [0.04, 0.1, 0.19], "Si 47": [0.13, 0.23, -0.01], "Si 48": [-3.27, 4.0, 4.75], "Si 49": [-0.21, -0.16, 0.15], "Si 51": [0.37, -0.42, -0.13], "Si 55": [0.09, 0.14, 0.14], "Cl 72": [-3.08, 1.26, 2.55], "Cl 73": [0.0, -0.21, 0.18], "Cl 74": [0.09, -0.12, -0.18], "Cl 75": [-1.37, 1.14, -0.78], "Cl 76": [-0.22, -0.54, -0.15], "Cl 77": [-1.51, 0.68, 4.28], "Cl 78": [0.24, -0.3, 0.33], "Cl 79": [0.2, -0.17, 0.19]}}, "run_times": ["r²SCAN relaxation in VASP (80 atoms): 709 s on 32 vCPUs (AMD EPYC).", "single point in VASP (r²SCAN), 10 runs (77 to 80 atoms): 67 to 613 s each on 32 vCPUs (AMD EPYC, Intel Xeon).", "single points of a free atom or molecule in VASP, in several spin states (r²SCAN), 6 runs (2 to 3 atoms): 41 to 83 s each on 16 vCPUs (AMD EPYC, Intel Xeon).", "a leg of a r²SCAN trajectory in VASP, 18 runs (80 atoms): 1,188 to 4,715 s each on 32 vCPUs (AMD EPYC, Intel Xeon).", "PBEsol relaxation in VASP (80 atoms): 182 s on 32 vCPUs (AMD EPYC).", "a leg of a PBEsol trajectory in VASP, 6 runs (80 atoms): 778 to 4,555 s each on 32 vCPUs (AMD EPYC).", "single point in VASP (PBEsol), 2 runs (77 atoms): 174 to 195 s each on 32 vCPUs (AMD EPYC).", "single points of a free atom or molecule in VASP, in several spin states (PBEsol), 2 runs (3 atoms): 25 to 29 s each on 16 vCPUs (AMD EPYC, Intel Xeon).", "RPBE relaxation in VASP (80 atoms): 351 s on 32 vCPUs (AMD EPYC).", "a leg of a RPBE trajectory in VASP, 5 runs (80 atoms): 1,421 to 4,544 s each on 32 vCPUs (AMD EPYC, Intel Xeon).", "single point in VASP (RPBE), 2 runs (77 atoms): 175 to 219 s each on 32 vCPUs (AMD EPYC, Intel Xeon).", "single points of a free atom or molecule in VASP, in several spin states (RPBE), 2 runs (3 atoms): 20 to 23 s each on 16 vCPUs (Intel Xeon).", "single points in VASP (r²SCAN, r²SCAN+rVV10, PBEsol, RPBE), 2 runs (78 to 80 atoms): 222 to 1,051 s each on 32 vCPUs (AMD EPYC).", "single points of a free atom or molecule in VASP, in several spin states (r²SCAN, r²SCAN+rVV10, PBEsol, RPBE) (2 atoms): 73 s on 16 vCPUs (AMD EPYC).", "r²SCAN single point in VASP, with Bader's charges by critic2 (80 atoms): 101 s on 32 vCPUs (AMD EPYC).", "single points in VASP (r²SCAN, HSE06), 2 runs (78 to 80 atoms): 1,000 to 1,358 s each on 32 vCPUs (AMD EPYC, Intel Xeon).", "single points of a free atom or molecule in VASP, in several spin states (r²SCAN, HSE06) (2 atoms): 50 s on 16 vCPUs (AMD EPYC)."]}